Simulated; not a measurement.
{"formula": "Zr2CoB6", "space_group": "Pbam", "property": "magnetic moments under pressure", "method": {"name": "r²SCAN, from cells of slightly less and more volume with the shape and atoms relaxed, at 0 K", "program": "dft", "known_error": "In our tests of r²SCAN on three strongly magnetic metals, the net moment's fall with pressure was within 12% of the measured one in two of them, but three times too small in YFe₂, and in 29 crystals whose d ln m/d ln V was 1 or more, another meta-GGA found no magnetic order in half, and typically differed by a factor of two in the rest."}, "notes": ["The remaining notes are on the crystal's structure and ground state.", "r²SCAN puts the magnetic metals Cr, Fe and Co too low in energy beside many of their compounds, so one that has been made can seem unstable, most of all where that element is among its competing phases.", "r²SCAN can give a metal moments that are too large, or that the real one lacks, and can choose the wrong order."], "structure": {"cell": {"a": 8.871, "b": 11.189, "c": 3.39}, "sites": [["Zr", "4g", 0.0564, 0.1306, 0], ["Zr", "4g", 0.1746, 0.4145, 0], ["Co", "4g", 0.143, 0.6809, 0], ["B", "4h", 0.0176, 0.2896, 0.5], ["B", "4h", 0.0522, 0.5647, 0.5], ["B", "4h", 0.1053, 0.9718, 0.5], ["B", "4h", 0.1335, 0.8174, 0.5], ["B", "4h", 0.2038, 0.2386, 0.5], ["B", "4h", 0.249, 0.5806, 0.5]], "relaxed_in": "r²SCAN", "starting_structure": "a calculated one from the Open Quantum Materials Database"}, "values": {"log_moment_slope_with_log_volume": 3.53, "hydrostatic_bulk_modulus_GPa": 232}, "ground_state": {"method": "r²SCAN", "program": "dft", "energy_above_hull_meV_per_atom": 20, "magnetic_order": "antiferromagnetic"}, "notes_on_the_results": {"notes": ["With 2% less and more volume (steps of 0.02 in ln V), and the shape and atoms relaxed, in the same magnetic order, the pressure changes by +4.79 and −4.47 GPa, which is a bulk modulus of 232 GPa. Each 1% of volume changes a by 0.28%, b by 0.28% and c by 0.44%.", "The integral of the spin density's size, which is 0.18 μB per atom, changes by −7.79% when squeezed and by +6.33% when stretched, so d ln m/d ln V is 3.53."]}, "run_times": {"this_property": ["r²SCAN relaxation in a fixed cell, 6 runs (36 atoms, 264 k-points, spin-polarised): from 63 s (2 steps) to 5.2 min (4 steps) on 16 vCPUs, summing to 19 min."]}}